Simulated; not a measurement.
{"formula": "RbBr", "space_group": "Fm-3m", "property": "the gap and the moments in a hybrid functional", "method": {"name": "a hybrid functional, starting from the crystal as relaxed in r²SCAN+rVV10", "program": "dft", "settings": {"hybrid": "r2SCANh"}, "run_in": "r²SCANh", "as_run": ["The DFT code calculated the crystal as relaxed in r²SCAN+rVV10, with no atom moved, in r²SCANh, which has 10% exact exchange at every range, with the rest of exchange and correlation from r²SCAN."], "in_general": "Bands and any moments are made self-consistent in the hybrid from the ground state's magnetic order, with atoms held and without spin–orbit coupling. The less a crystal screens, the more exact exchange it needs. In our tests against 125 nonmagnetic solids' measured gaps, HSE06 was mostly nearer where PBE0 gave under 5 eV, which averaged 0.5 too wide. PBE0 was nearer above. Beyond 6.5 eV both fell short. The DFT code gives the levels and the moments, and our own scripts find the band edges among them."}, "notes": ["The DFT code calculated the crystal as relaxed in r²SCAN+rVV10, with no atom moved, in r²SCANh, which has 10% exact exchange at every range, with the rest of exchange and correlation from r²SCAN."], "values": {"band_gap_by_r²SCANh_in_eV": 5.6}, "structure": {"cell": {"a": 6.847}, "sites": [["Rb", "4a", 0, 0, 0], ["Br", "4b", 0.5, 0.5, 0.5]], "relaxed_in": "r²SCAN+rVV10", "starting_structure": "a measured one from the Crystallography Open Database"}, "notes_on_the_results": {"notes": ["Band gap (r²SCANh): 5.60 eV, direct, at Γ. r²SCAN+rVV10's own gap is 4.86 eV, and direct."]}, "run_times": {"this_calculation": ["r²SCANh single point (2 atoms, 4×4×4 k-mesh): 9 s on 16 vCPUs (Intel Xeon)."]}}